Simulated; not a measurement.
{"formula": "Cu3(AsO4)2", "space_group": "P2_1/c", "property": "surface energy and band edges", "of": {"face": "(0 1 0)", "termination": "2 O, with Cu at 0.26 Å beneath it as cut"}, "method": {"name": "r²SCAN on a slab, with HSE06 for the band edges that are marked so", "program": "dft", "known_error": "Magnets with a gap are untested, and on ten faces of other crystals ionisation energies were on average 0.8 eV too low in r²SCAN and 0.4 eV off in HSE06, and up to 1.7 and 1.1 too low."}, "notes": ["The slab was started in the crystal's magnetic order, and no other was tried at the face.", "The band edges are the crystal's own, and leave out the face's states in the gap.", "The moments are sizes, for each element's outermost atoms, however deep those lie. Each is within a sphere whose radius is about 0.4 of its atom's shortest bond, so a change in that bond at the face changes the value by that alone.", "The cut breaks 7.8 Cu–O (1.97 Å) bonds per nm², besides 7.8 Cu–O (2.77 Å) contacts, for the two new faces together.", "The slab's atoms weren't shaken in DFT, so any distortion that orders the orbitals at the face may have been missed. In our tests with a U on six faces whose ions have a choice of orbitals, shaking lowered two surface energies, by 12 and 23%.", "The slab is bare and stoichiometric. A learned potential (PET-OMat) chose its cut and starting positions, from which r²SCAN relaxed it, with its middle held. A reconstruction may have been missed.", "The remaining notes are on the crystal's structure and ground state.", "r²SCAN can choose the wrong magnetic order, or give one to a crystal that really has none."], "caution": "The crystal's structure or ground state is in some doubt; see the notes after the results.", "values": {"surface_energy_J_per_m2": 0.55, "ionisation_energy_eV": 6.87, "electron_affinity_eV": 5.63, "ionisation_energy_hse06_eV": 8.19, "electron_affinity_hse06_eV": 4.4, "gap_at_face_eV": 1.01, "empty_surface_states_below_conduction_bottom_eV": 0.23, "tensile_surface_stress_averaged_over_directions_N_per_m": 1.0, "outer_atoms_move_out_from_slab_middle_A": {"O": {"least": 0.02, "greatest": 0.14}}, "moment_within_spheres_of_topmost_atoms_μB": {"Cu": 0.63}, "their_moment_within_spheres_in_the_crystal_μB": {"Cu": 0.68}}, "structure": {"cell": {"a": 5.416, "b": 11.589, "c": 5.092, "beta": 111.84}, "sites": [["Cu", "2a", 0, 0, 0], ["Cu", "4e", 0.3559, 0.1639, 0.7488], ["As", "4e", 0.2352, 0.6147, 0.1088], ["O", "4e", 0.0417, 0.1845, 0.4079], ["O", "4e", 0.2306, 0.0106, 0.7913], ["O", "4e", 0.2792, 0.5823, 0.805], ["O", "4e", 0.493, 0.1881, 0.1709]], "relaxed_in": "r²SCAN", "starting_structure": "a measured one from the Crystallography Open Database", "slab": {"atoms": 52, "thickness_A": 23.2, "surface_cell": {"a": 5.09, "b": 5.42, "gamma": 111.8}}}, "ground_state": {"method": "r²SCAN", "program": "dft", "energy_above_hull_meV_per_atom": 0, "magnetic_order": "antiferromagnetic"}, "notes_on_the_results": {"notes": ["The remaining notes are on the crystal's structure and ground state.", "Without a U, the gap in r²SCAN of a compound with moments on an open d shell can be several times too narrow."]}, "run_times": {"this_property": ["The learned potential PET-OMat, first guess at the structure, which DFT may not use (26 atoms): 13 s on 4 vCPUs (Intel Xeon).", "The learned potential PET-OMat, screening and relaxations of candidate slabs, 5 runs: from 2.9 min (at most 96 atoms, 1 face) to 5.7 min (at most 96 atoms, 10 faces) on 16 vCPUs, summing to 20 min.", "r²SCAN relaxation in a fixed cell (26 atoms, 12 k-points, spin-polarised, cell with vacuum, 5 steps): 33 s on 16 vCPUs (AMD EPYC).", "r²SCAN single point, 2 runs (26 atoms, spin-polarised): 90 s (108 k-points) and 1.8 min (36 k-points, cell with vacuum) on 4 vCPUs.", "r²SCAN single point, 2 runs (26 atoms, spin-polarised): 2.1 min (750 k-points) and 4.0 min (700 k-points) on 16 vCPUs (AMD EPYC).", "r²SCAN relaxation in a fixed cell, 6 runs (spin-polarised, cell with vacuum): from 1.7 min (78 atoms, 6 k-points, 7 steps) to 39 min (130 atoms, 21 k-points, 13 steps) on 16 vCPUs, summing to 52 min.", "r²SCAN single point, 13 runs (spin-polarised): from 11 s (26 atoms, 48 k-points) to 45 min (130 atoms, 50 k-points, cell with vacuum) on 16 vCPUs, summing to 1.8 h.", "r²SCAN single point (130 atoms, 50 k-points, spin-polarised, cell with vacuum): 13 min on 32 vCPUs (Intel Xeon).", "r²SCAN single point with band energies, 3 runs (spin-polarised): from 10 s (26 atoms, 24 k-points, bands at 1 k-point) to 5.2 min (52 atoms, 36 k-points, bands at 38 k-points, cell with vacuum) on 16 vCPUs, summing to 9.7 min.", "r²SCAN single point with band energies (130 atoms, 50 k-points, bands at 22 k-points, spin-polarised, cell with vacuum): 20 min on 32 vCPUs (Intel Xeon).", "HSE06 single point with band energies (26 atoms, 24 k-points, bands at 4 k-points, spin-polarised): 88 s on 16 vCPUs (Intel Xeon).", "HSE06 single point, 2 runs (spin-polarised, cell with vacuum): 1.9 min (26 atoms, 12 k-points) and 15 min (78 atoms, 8 k-points) on 16 vCPUs.", "Together these used 75 vCPU-hours.", "These runs were for 4 cuts of its faces together."]}}